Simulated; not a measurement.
{"formula": "BiVO4", "space_group": "I4_1/amd", "property": "relaxed structure and ground state", "method": {"name": "PBEsol", "program": "dft", "in_general": "The crystal is relaxed with density functional theory in a plane-wave PAW code, using PBEsol, a GGA functional, with spin. DFT starts from a learned potential's guess (PET-MAD or PET-OMat) where that lies near the starting structure, and from the starting structure too where the guess goes far. A few collinear magnetic orders are tried wherever a moment survives, and the relaxation keeps the starting symmetry unless such an order lowers it. All this is at 0 K, for perfectly ordered crystals, without zero-point energy, spin–orbit coupling, a Hubbard U or long-range dispersion forces.", "caveats": ["Spin–orbit coupling, which is left out, may narrow this gap. In our tests on 266 insulators with bismuth, pooled over methods from PBE and r²SCAN to hybrids and G₀W₀, it took 0.45 eV off the gap in the median, and up to 1.7."]}, "structure": {"origin_choice": 2, "cell": {"a": 7.303, "c": 6.405}, "sites": [["Bi", "4a", 0, 0.75, 0.125], ["V", "4b", 0, 0.25, 0.375], ["O", "16h", 0, 0.0688, 0.205]], "relaxed_in": "PBEsol", "starting_structure": "a measured one from the Crystallography Open Database", "before_relaxation": {"space_group": "I4_1/amd", "origin_choice": 2, "cell": {"a": 7.303, "c": 6.584}, "sites": [["Bi", "4a", 0, 0.75, 0.125], ["V", "4b", 0, 0.25, 0.375], ["O", "16h", 0, 0.072, 0.208]]}}, "values": {"volume_Å3_per_atom": 14.23, "density_g_per_cm3": 6.3, "formation_energy_eV_per_atom": -2.017, "band_gap_eV": 2.53, "least_direct_gap_eV": 2.53, "magnetic_order": "none"}, "measured": ["Measured at an unlisted temperature: a = 7.303 Å and c = 6.584 Å (Neues Jahrbuch für Mineralogie, Monatshefte, page 151, 1981; COD 9011741). The relaxed volume is 2.7% smaller. In the measured cell, the relaxed fractional coordinates put every atom within 0.04 Å of its measured place."], "notes_on_the_results": {"notes": ["Relaxed BiVO₄: space group I4_1/amd, 12 atoms in the primitive cell, 14.23 Å³ per atom, 6.30 g/cm³", "Neighbours: Bi has 8 O (4 at 2.38 and 4 at 2.49 Å) [distorted BiO₈ triangular dodecahedron]. V has 4 O at 1.71 Å [VO₄ tetrahedron, angles 101 to 114°]. O has 1 V at 1.71 Å and 2 Bi at 2.38 and 2.49 Å. The shortest Bi–V distance is 3.20 Å, Bi–Bi 3.99 Å and V–V 3.99 Å.", "Formation energy: −2.017 eV per atom, from rhombohedral Bi (space group R-3m), bcc V (space group Im-3m) and O₂ molecules.", "Magnetism: no moments survive from a start with parallel spins.", "Band gap (PBEsol): 2.53 eV, direct, at a point near k = (0.02, 0, 0.66). Spin–orbit coupling, which is left out, may narrow this gap. In our tests on 266 insulators with bismuth, pooled over methods from PBE and r²SCAN to hybrids and G₀W₀, it took 0.45 eV off the gap in the median, and up to 1.7. Here k is in the reciprocal axes of the conventional cell."]}, "run_times": {"this_calculation": ["PBEsol single point, 2 runs (12 atoms): 8 s (6×6×6 k-mesh) and 9 s (4×4×4 k-mesh, spin-polarised) on 4 vCPUs (Intel Xeon).", "PBEsol relaxation (12 atoms, 4×4×4 k-mesh, 5 steps): 8 s on 4 vCPUs (AMD EPYC).", "PBEsol single point with band energies, 3 runs (12 atoms, 4×4×4 k-mesh): from 6 s (bands at 32 k-points) to 8 s (bands at 61 k-points) on 4 vCPUs (AMD EPYC), summing to 20 s.", "Together these used 3.0 vCPU-minutes."]}}